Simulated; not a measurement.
{"formula": "K3Cu2NiF9", "space_group": "C2", "property": "altermagnetism and spin splitting", "method": {"name": "r²SCAN+U (U = 3 eV on Cu and 2.4 eV on Ni)", "program": "dft", "known_error": "Its classing of a given order agreed with a second analysis for all 137 antiferromagnets in our tests, so it is as sure as the calculated order and structure."}, "notes": ["In the calculated order, spins are opposed in all of the Cu–Cu pairs at 3.96 Å and in all of the Cu–Ni pairs at 3.98 Å. The real crystal's pattern can be another.", "The remaining notes are on the crystal's structure and ground state.", "In our tests on five chlorides and bromides, the gap in r²SCAN with a U was up to 1.5 eV too narrow. We have tested no fluoride, whose gap may be several eV too narrow.", "r²SCAN+U can choose the wrong magnetic order, or give one to a crystal that really has none.", "Where Cu is beyond divalent, the gap and the moments can be false: r²SCAN with a U gave both to LaCuO₃, whose films are paramagnetic metals (Wang et al., arXiv:2504.07369, 2025).", "With a U, an order of the d orbitals can distort a crystal far more than it really does."], "caution": "The crystal's structure or ground state is in some doubt; see the notes after the results.", "structure": {"cell": {"a": 9.786, "b": 5.747, "c": 6.987, "beta": 90.95}, "sites": [["K", "2a", 0, 0, 0], ["K", "4c", 0.1674, 0.5155, 0.6661], ["Cu", "4c", 0.1647, 0.5045, 0.169], ["Ni", "2b", 0, 0.0216, 0.5], ["F", "2a", 0, 0.4864, 0], ["F", "4c", 0.0786, 0.7826, 0.3344], ["F", "4c", 0.0847, 0.2765, 0.3346], ["F", "4c", 0.1696, 0.0204, 0.6647], ["F", "4c", 0.243, 0.7218, 0.0013]], "relaxed_in": "r²SCAN+U (U = 3 eV on Cu and 2.4 eV on Ni)", "starting_structure": "a calculated one from the Alexandria database"}, "values": {"is_altermagnet": false, "largest_spin_moment_within_a_sphere_μB": 1.72}, "ground_state": {"method": "r²SCAN+U", "program": "dft", "energy_above_hull_meV_per_atom": 10, "magnetic_order": "antiferromagnetic"}, "notes_on_the_results": {"notes": ["It isn't an altermagnet, since a translation takes one spin's atoms to the other's, which makes the two spins' bands the same at every k-point. None of the orders that were searched is one.", "The remaining notes are on the crystal's structure and ground state.", "The crystal's relaxation began in space group P-3m1 with 15 atoms in the primitive cell, and didn't keep that symmetry.", "In rougher runs, whose k-points may differ, another magnetic order lies only 2.5 meV per Cu or Ni atom above the one that is given, and has a gap in r²SCAN+U that is about 0.3 eV narrower."]}}